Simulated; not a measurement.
{"fragment": "SiHCl2", "formula": "SiHCl2", "face": "Co(0001)", "about": "Part of a network of reactions for the thermal atomic layer deposition of Co on itself. The slab was cut from the crystal at rev-vdW-DF2's lattice (a = 2.478, c = 4.003 Å), and is 6.0 Å thick, with its lowest 50% of atoms held. It's a magnet in rev-vdW-DF2, with up to 1.7 μB on an atom, and the learned potentials that proposed its structures take no spin. In rev-vdW-DF2's tests of this slab with Cl, CO and an adatom, a finer k-mesh than the energies' moved an energy of adsorption by up to 0.02 eV (1.2%), a wider cell (where the site was the same) by 0.01 eV (0.7%), and more held layers by 0.02 eV (0.9%), where the percentages are of those energies' mean size. r²SCAN+rVV10 makes the clean slab a stronger magnet than rev-vdW-DF2 does (1.80 μB an atom against 1.67), and can stand apart on it: counted from CH₄ and H₂, it puts a C atom 0.67 eV higher, against at most 0.13 on the pure metals without spin.", "method": "Plane-wave PAW DFT. rev-vdW-DF2 made the structures and vibrations, from starts that learned potentials proposed, and r²SCAN+rVV10, optB88-vdW and RPBE are single points on those structures. optB88-vdW is close kin to rev-vdW-DF2, so their agreement shows little, and RPBE has no dispersion, so it binds large fragments too weakly. A star marks what is adsorbed. Each fragment is alone in its cell on a clean face, where a film that grows is crowded and rough. Energies are electronic, with no zero-point energy unless they say so. The slab is Co64, with its lowest 32 atoms held, in a cell of 0.85 nm² by 22.5 Å, with a dipole correction. Its k-mesh is 2×2 shifted for structures and 3×3 shifted for energies, which are extrapolated from a Gaussian smearing of 0.2 eV. Each energy had a search for lower electronic states. rev-vdW-DF2's also tested for a magnet, and the other methods have spin only where it found one. Free molecules and solids were relaxed in rev-vdW-DF2 too, in cells and meshes of their own, and each method has one cutoff for them and the slab. Atoms count as bonded within 1.22 times the sum of their covalent radii plus 0.1 Å, and hollows of different stacking aren't told apart. Wavenumbers are with the slab held still, so by the reduced mass the stretch of a bond to one of its atoms is too low, by up to about half where that atom is much the lighter.", "search": "The learned potential PET-MAD relaxed 112 starts, which were made by docking it at random sites. Another learned potential relaxed 144 more starts. DFT relaxed 4 of the proposed structures.", "known_errors": ["Against 9 binding energies of H, O and small molecules on Ru, Rh and Ir, derived from measurements, the mean absolute error was 0.33 eV (29% of the mean size) in rev-vdW-DF2, 0.49 (43%) in r²SCAN+rVV10, 0.33 (29%) in optB88-vdW and 0.29 (25%) in RPBE. In rev-vdW-DF2, all of them were too strong. RPBE's error is mostly that of NH₃ and two alkanes, which it binds too weakly or not at all. In rev-vdW-DF2, 7 differences between them of over 0.2 eV (0.61 on average) were 25% off, and 100% had the right sign. So rev-vdW-DF2 missed our pass mark (0.2 eV and 25%, with differences under 50% off and 85% right in sign). Trends between faces are barely tested. No measured case had a halogen, a precursor or a large ligand, or was on Mo or a compound.", "A random 75 early fragments were searched again, about three times as hard and from another seed. In rev-vdW-DF2 that found a state over 0.1 eV lower (3% of a mean formation energy) in 6 of them, by at most 0.8 eV. The larger ones among them had had about 50 to 65 starts on PET-MAD, where later ones have 112."], "first_starts_that_became_something_else_on_PET-MAD": {"SiCl2* + H*": 47, "2 Cl* + H* + Si*": 23, "SiCl* + Cl* + H*": 20, "SiH* + 2 Cl*": 17, "others": 5}, "run_times": ["a search for a fragment's poses with the learned potential PET-MAD (68 atoms): 548 s on 16 vCPUs (Intel Xeon).", "relaxations with a learned potential, and not DFT (68 atoms): 23 s on one shared H100.", "rev-vdW-DF2 relaxation of a slab, 5 runs (64 to 68 atoms): 82 to 451 s each on 16 vCPUs (AMD EPYC, Intel Xeon).", "rev-vdW-DF2 single point on a slab, with a search for lower electronic states, 2 runs (64 atoms): 138 to 294 s each on 16 vCPUs (Intel Xeon).", "r²SCAN+rVV10 single point on a slab, with a search for lower electronic states (64 atoms): 241 s on 16 vCPUs (AMD EPYC).", "optB88-vdW single point on a slab, with a search for lower electronic states (64 atoms): 277 s on 16 vCPUs (Intel Xeon).", "RPBE single point on a slab, with a search for lower electronic states (64 atoms): 124 s on 16 vCPUs (AMD EPYC)."]}